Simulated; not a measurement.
{"formula": "La3Pd3Zn8", "space_group": "Immm", "property": "plasma frequency and Fermi velocity", "method": {"name": "r²SCAN", "program": "The DFT code and BoltzTraP2 26.3.1", "known_error": "In our tests on 28 metals, its plasma frequencies missed the measured ones by 13% in the median and were mostly too high, most of all in the magnets Fe and FeSn, at 1.7 and 2.6 times the measured."}, "notes": ["BoltzTraP2 interpolated the bands from 901 irreducible k-points. The sums over the Fermi surface are at 300 K, without spin–orbit coupling. The plasma frequency is Drude's, unscreened. All electrons are taken to have one mean free path λ, which isn't calculated. Correlations that make electrons heavier are left out."], "structure": {"cell": {"a": 4.35, "b": 9.436, "c": 13.033}, "sites": [["La", "2a", 0, 0, 0], ["La", "4i", 0, 0, 0.3237], ["Pd", "2d", 0.5, 0, 0.5], ["Pd", "4h", 0, 0.2323, 0.5], ["Zn", "8l", 0, 0.2765, 0.1228], ["Zn", "8l", 0, 0.3572, 0.3214]], "relaxed_in": "r²SCAN", "starting_structure": "a calculated one from the Alexandria database"}, "values": {"plasma_frequency_eV": 3.49, "rms_fermi_velocity_1e5_m_per_s": 3.93, "resistivity_times_mean_free_path_1e-16_ohm_m2": 17.5, "lowest_plasma_frequency_eV": 2.98, "highest_plasma_frequency_eV": 4.27, "resistivity_times_mean_free_path_along_best_axis_1e-16_ohm_m2": 12.6, "resistivity_times_mean_free_path_along_worst_axis_1e-16_ohm_m2": 22.7}, "ground_state": {"method": "r²SCAN", "program": "dft", "energy_above_hull_meV_per_atom": 34, "magnetic_order": "none"}, "notes_on_the_results": {"notes": ["The plasma frequency is 4.27 eV along a, 3.07 along b and 2.98 along c, with a root mean square of 3.49. On their own k-mesh, these sums have 0.58 states per eV and atom at the Fermi level.", "The resistivity times λ is 12.6 × 10⁻¹⁶ Ω m² along a, 20.8 along b and 22.7 along c, with a harmonic mean of 17.5."]}, "run_times": {"this_property": ["r²SCAN single point with band energies, 7 runs (14 atoms, 189 k-points): from 13 s (bands at 54 k-points) to 49 s (bands at 901 k-points) on 16 vCPUs (AMD EPYC), summing to 3.8 min.", "BoltzTraP2, band interpolation and Boltzmann transport, 4 runs (14 atoms): from 3 s (8 bands, 54 irreducible k-points) to 7 s (9 bands, 901 irreducible k-points) on 4 vCPUs (AMD EPYC), summing to 18 s.", "Together these used 61 vCPU-minutes."]}}